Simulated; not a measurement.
{"formula": "ZrVRu2", "space_group": "Fm-3m", "property": "optical response and colour of a metal", "method": {"name": "r²SCAN", "program": "dft", "known_error": "In our tests on 21 metals, its reflectance near 633 nm missed the measured one by 4 percentage points in the median, but by 19 to 28 in copper, TiN and AuAl₂, and in an earlier test by 38 in VN."}, "notes": ["The spectrum is that of independent particles, without local fields or spin–orbit coupling. The free electrons' damping isn't calculated, but taken as 0.1 eV. The transitions between bands are smeared by 0.1 eV, and their lifetimes, which would smooth peaks and dips, are left out.", "A reflectance is a flat surface's at normal incidence, and the colour is that of its mirror reflection in daylight. They and ε are means over polarisations. The film is free-standing and has that mean ε, and the sunlight is AM1.5G. The sphere is far smaller than the wavelength, and a value for a range is a mean over photon energy.", "These are the figures of the magnetic order that is given, and can change much with that order. The plasma energy and colour can be far off if the moments are false. Its magnetic order, with its orbitals, has less symmetry than the structure, and so adds to any difference between polarisations. Domains, or warmth, would average that part out.", "The lowest plasmon is taken as the first energy at which ε₁ rises through zero with an ε₂ under 2, or under 5 if that zero is sharp. The strongest peak of energy loss can lie far higher. Over 8 eV ε₁ often grazes zero, so the plasmon can be many eV wide, and another zero could have counted. Its energy hasn't been tested against measurement.", "The remaining notes are on the crystal's structure and ground state.", "r²SCAN can give a metal moments that are too large, or that the real one lacks, and can choose the wrong order."], "caution": "The crystal's structure or ground state is in some doubt; see the notes after the results.", "structure": {"cell": {"a": 6.273}, "sites": [["Zr", "4a", 0, 0, 0], ["V", "4b", 0.5, 0.5, 0.5], ["Ru", "8c", 0.25, 0.25, 0.25]], "relaxed_in": "r²SCAN", "starting_structure": "a calculated one from the Alexandria database"}, "values": {"unscreened_plasma_energy_of_free_electrons_eV": 3.59, "lowest_plasmon_eV": 10.43, "interband_onset_eV": null, "reflectance_percent": {"450 nm": 61, "550 nm": 60, "633 nm": 59, "650 nm": 59}, "permittivity_at_633_nm": {"ε1": 12, "ε2": 36}, "interband_ε2": {"0.5 eV": 53, "0.75 eV": 46, "1 eV": 37, "1.25 eV": 34, "1.5 eV": 32, "2 eV": 36, "3 eV": 24, "5 eV": 16}, "colour_CIELAB": {"L*": 82, "a*": 0, "b*": -1, "C*": 1}, "sunlight_absorbed_by_an_opaque_piece_percent": 40, "daylight_through_a_10_nm_film_percent": 12, "width_of_hyperbolic_range_eV": null, "absorption_of_a_small_sphere_in_water_um2_per_um3": {"400 to 700 nm": 8.1, "700 to 1350 nm": 3.2}, "mean_interband_ε2_from_800_to_2500_nm": 40}, "ground_state": {"method": "r²SCAN", "program": "dft", "energy_above_hull_meV_per_atom": 111, "magnetic_order": "antiferromagnetic"}, "notes_on_the_results": {"notes": ["The free electrons' plasma energy is 3.59 eV (3.7 at 26° from a, 3.7 at 26° from b and 3.4 along c). The mean ε₁ first rises through zero at 0.52 eV, but with an ε₂ of 62 that is too damped to count as a plasmon. The lowest zero that is sharp, or has little loss, is the plasmon at 10.43 eV.", "Up to 8 eV, the mean ε₂ of the transitions between bands has a local peak of 25 at 3.8 eV. It is already over 1 at 0.3 eV, the lowest energy that is looked at, so no onset is given. A clear window, in which it stays under 1 just above the plasmon, is looked for only where the plasmon lies under 5 eV.", "Between 0.5 and 5 eV, a small sphere of it in water absorbs with its most prominent peak at 3.44 eV, where its cross-section for each volume is 20 μm² per μm³ and ε is −1.8 + 17i for the polarisation that absorbs most. By 5 eV that cross-section has risen further, to 33. The sphere's plasmon needs ε₁ near −3.5 and a small ε₂.", "From 3.73 eV to 3.89 eV, ε₁ is negative for one polarisation and positive for another, and that is the widest of several such stretches. But to count as hyperbolic it has to be larger in size than ε₂ in both, and no such range is 0.05 eV wide. Within that stretch it comes nearest at 3.81 eV, where ε is −3.3 + 26i at 20° from a and 3.2 + 23i along c.", "The order of its spins splits polarisations that the structure makes alike, so its contrast between polarisations and any hyperbolic range may owe something to that order, and aren't given as values.", "The remaining notes are on the crystal's structure and ground state.", "In its magnetic order, a distortion strains the crystal by up to 0.9%, which is averaged out in the structure that is given."]}, "run_times": {"this_property": ["r²SCAN single point with independent-particle optics (16 atoms, 864 k-points, 270 bands, k·p interpolation between the k-points, spin-polarised): 5.6 min on 16 vCPUs (Intel Xeon)."]}}